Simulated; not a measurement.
{"material": "Pm-3m ZrIr₃(100) on I4/mcm Mo₂B(001)", "family": "joints between two conductors", "design": {"substrate": "Mo2B", "film": "ZrIr3", "fit": 1}, "method": "One abrupt interface between two stoichiometric slabs in vacuum, at 0 K, with the film strained to the substrate. Indices are on the axes of each space group's standard setting. Each crystal was relaxed beforehand in r²SCAN+rVV10 in VASP. The learned potential PET-MAD ranked its faces and endings, and with D3 chose the arrangement, and but for magnetic metals and some other magnets set the film's thinning and inner displacements and each slab's far face, which DFT holds as they are. r²SCAN+rVV10 in our DFT code (PAW, 480 eV, dipole correction) relaxed up to 6 Å on each side of the interface, and the same atoms of each slab alone, for up to three pairs of endings. The values are those of the pair with the highest work of separation less the cost of its two cuts, which is the potential's less what the bare slabs gain in DFT.", "check_against_measurements": {"summary": "The works were compared with published values for 30 pairs. The 6 pairs of solid elements, whose values rest on estimated surface energies, were 0.27 J/m² off (root mean square), but the 24 of a metal on a carbide, nitride or boride, mostly measured as liquid drops and then raised by 28% (the median by which the solid metals' calculated surface energies exceed their liquids' measured surface tensions), were 1.3 J/m² too high on average, and their differences hardly beat predicting none (1.15 against 1.26 J/m²). The work functions of 41 faces, nearly all of elements, were 0.31 eV off, and 0.11 eV too low on average. Works between other compounds, and the distance, are unchecked. About a fifth of the library was added after this comparison: most of its magnets, ordered alloys and semimetals, every crystal of over 24 atoms, and those with Pr, Nd or a noble gas.", "properties": {"work of separation": {"bar": "missed, with an error in a change of 1.18 J/m², against a bar of 0.45 and 1.44 for predicting no change", "least_change_taken_as_resolved": "1.45 J/m²"}, "contact potential": {"bar": "missed, with an error in a change of 0.41 eV, against a bar of 0.30 and 0.82 for predicting no change", "least_change_taken_as_resolved": "0.45 eV"}}}, "warnings": ["Nothing tests how far the two crystals would react in time, or whether this interface could be grown. Other faces, endings or oxygen contents can give very different values."], "substrate": {"formula": "Mo2B", "space_group": "I4/mcm", "lattice_lengths_A": [5.533, 5.533, 4.753], "face": "(001)", "cells_in_the_ending": 1, "outer_planes_before_relaxing": "Mo₄, B₂ at 1.2 Å, Mo₄ at 2.4 Å", "on_the_relaxed_bare_face": "each element's outermost atom lies at a depth of 0.0 Å for Mo and 0.8 Å for B", "bare_work_function_eV": 4.96}, "film": {"formula": "ZrIr3", "space_group": "Pm-3m", "lattice_lengths_A": [3.943, 3.943, 3.943], "face": "(100)", "cells_in_the_ending": 1, "outer_planes_before_relaxing": "Ir₂, ZrIr at 2.0 Å", "on_the_relaxed_bare_face": "each element's outermost atom lies at a depth of 0.0 Å for Ir and 1.9 Å for Zr", "note": "The lattice lengths are the unstrained crystal's, and the bare levels the strained film's.", "bare_work_function_eV": 5.14}, "fit": "2 cells of ZrIr₃(100) on 1 of Mo₂B(001), with [01-1] along [010], in 30.6 Å² and 54 atoms; the film is strained by −0.8% and −0.8% in the plane and +0.7% along its normal", "values": {"work_of_separation_J_per_m2": 6.83, "shortest_distance_across_A": 2.57, "contact_potential_eV": 0.18}, "standard_errors": {}, "definitions": {"work_of_separation_J_per_m2": "The energy to part the interface into two relaxed slabs, with the film still strained.", "shortest_distance_across_A": "The shortest distance between an atom of the substrate and one of the film.", "contact_potential_eV": "The film's work function less the substrate's, on the bare faces that join."}, "search": ["the learned potential PET-MAD, with D3's dispersion, relaxed 48 placings of 6 pairs of endings, and has a work of separation of 7.05 J/m² for this one", "Mo₂B ends, before relaxing and in one cell of its face, in Mo₄, B₂ at 1.2 Å, Mo₄ at 2.4 Å", "ZrIr₃ ends, before relaxing and in one cell of its face, in Ir₂, ZrIr at 2.0 Å"], "other_endings": ["in the same DFT with Mo₂B ending in B, Mo₄ at 1.2 Å, B₂ at 2.4 Å (the cut goes through a plane of B₂, and leaves it partly filled, with B), which ranks 1.08 J/m² behind: contact potential +0.12 eV and work of separation 5.76 J/m², with a bare work function of 5.02 eV for Mo₂B and Ir–B nearest across (its joined cell's furthest atom, of B, moved 0.53 Å)", "in the same DFT with Mo₂B ending in B₂, Mo₄ at 1.2 Å, B₂ at 2.4 Å, which ranks 1.09 J/m² behind: contact potential −0.02 eV and work of separation 5.76 J/m², with a bare work function of 5.16 eV for Mo₂B and Ir–B nearest across (its joined cell's furthest atom, of B, moved 0.22 Å)"], "bonding": "shortest distance across 2.57 Å (Ir–Mo, the film's atom first); contacts within 1.17 times their covalent radii and 0.7 Å of both atoms' shortest: Ir–Mo 52.3 per nm² at 2.57–2.95 Å", "structure": {"cell_A": [[5.533, 0.0, 0.0], [0.0, 5.533, 0.0], [0.0, 0.0, 35.84]], "symbols": "B B Mo Mo Mo Mo B B Mo Mo Mo Mo B B Mo Mo Mo Mo B B Mo Mo Mo Mo B B Mo Mo Mo Mo Zr Ir Ir Ir Zr Ir Ir Ir Zr Ir Ir Ir Zr Ir Ir Ir Zr Ir Ir Ir Zr Ir Ir Ir", "substrate_atoms": 30, "positions_from_the_learned_potential_A": [[2.77, 2.76, 6.88], [5.53, 5.53, 6.88], [1.82, 0.94, 7.56], [3.71, 4.59, 7.56], [4.59, 1.82, 7.56], [0.94, 3.71, 7.56], [0.0, 5.53, 8.73], [2.77, 2.77, 8.73], [4.59, 3.72, 9.9], [0.95, 1.82, 9.9], [1.82, 4.59, 9.9], [3.71, 0.95, 9.9], [2.77, 2.77, 11.09], [0.0, 0.0, 11.1], [1.83, 0.94, 12.28], [3.7, 4.6, 12.29], [4.6, 1.83, 12.29], [0.93, 3.7, 12.28], [0.0, 5.53, 13.51], [2.77, 2.77, 13.51], [4.61, 3.68, 14.65], [0.92, 1.85, 14.65], [1.85, 4.61, 14.64], [3.68, 0.92, 14.64], [2.77, 2.77, 15.73], [5.53, 5.53, 15.72], [1.64, 1.11, 17.06], [3.88, 4.41, 17.06], [4.42, 1.65, 17.01], [1.11, 3.88, 17.01], [4.15, 4.15, 28.96], [4.15, 1.38, 28.9], [5.53, 2.76, 27.0], [2.76, 2.76, 27.0], [4.14, 4.15, 24.97], [4.15, 1.38, 25.01], [5.53, 2.76, 23.02], [2.76, 2.76, 23.01], [4.16, 4.12, 21.06], [4.13, 1.36, 21.02], [0.0, 2.76, 19.07], [2.77, 2.76, 18.95], [1.38, 1.38, 28.96], [1.38, 4.14, 28.9], [2.77, 5.53, 27.0], [5.53, 5.53, 27.0], [1.38, 1.38, 24.97], [1.38, 4.15, 25.01], [2.76, 5.53, 23.01], [5.53, 5.53, 23.01], [1.36, 1.4, 21.06], [1.4, 4.16, 21.02], [2.76, 5.53, 19.09], [5.53, 5.53, 18.95]], "relaxed_positions_A": [[2.77, 2.76, 6.88], [5.53, 5.53, 6.88], [1.82, 0.94, 7.56], [3.71, 4.59, 7.56], [4.59, 1.82, 7.56], [0.94, 3.71, 7.56], [0.0, 5.53, 8.73], [2.77, 2.77, 8.73], [4.59, 3.72, 9.9], [0.95, 1.82, 9.9], [1.82, 4.59, 9.9], [3.71, 0.95, 9.9], [2.77, 2.77, 11.09], [0.0, 0.0, 11.1], [1.83, 0.94, 12.28], [3.71, 4.59, 12.28], [4.59, 1.83, 12.28], [0.94, 3.7, 12.28], [0.0, 5.53, 13.49], [2.77, 2.77, 13.5], [4.61, 3.69, 14.65], [0.93, 1.84, 14.65], [1.85, 4.61, 14.63], [3.69, 0.92, 14.63], [2.77, 2.77, 15.74], [5.53, 5.53, 15.74], [1.56, 1.2, 17.11], [3.97, 4.33, 17.11], [4.33, 1.56, 17.07], [1.21, 3.97, 17.07], [4.15, 4.15, 28.98], [4.15, 1.38, 28.93], [5.54, 2.76, 27.02], [2.77, 2.76, 27.02], [4.15, 4.15, 25.0], [4.15, 1.38, 25.04], [5.53, 2.77, 23.04], [2.77, 2.77, 23.03], [4.16, 4.14, 21.07], [4.15, 1.38, 21.04], [-0.0, 2.77, 19.0], [2.77, 2.77, 18.99], [1.39, 1.38, 28.98], [1.39, 4.15, 28.93], [2.77, 5.53, 27.02], [5.54, 5.53, 27.02], [1.38, 1.38, 25.0], [1.38, 4.15, 25.04], [2.77, 5.53, 23.03], [5.53, 5.53, 23.03], [1.38, 1.39, 21.07], [1.39, 4.15, 21.04], [2.77, 5.53, 19.04], [5.53, 5.53, 18.99]], "largest_force_eV_per_A": 0.032}, "run_times": ["structure search with the learned potential PET-MAD and D3 (54 atoms): 155 s on 16 vCPUs (AMD EPYC).", "r²SCAN+rVV10 relaxation of a slab in our DFT code, 7 runs (24 to 54 atoms): 48 to 250 s each on 16 vCPUs (Intel Xeon).", "r²SCAN+rVV10 single point of a slab in our DFT code, 7 runs (24 to 54 atoms): 26 to 155 s each on 16 vCPUs (Intel Xeon)."]}